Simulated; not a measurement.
{"formula": "LiMn2O4", "space_group": "C2/m", "property": "band gap", "method": {"name": "HSE06, without phonons or spin–orbit coupling", "program": "dft", "known_error": "In our tests on 44 magnetic insulators of 3d metals, HSE06 missed the measured gap, mostly an edge of absorption, by 0.7 eV on average, and was usually too wide."}, "notes": ["The least direct gap is taken within one spin.", "HSE06's band edges were sought on its k-mesh, at points where the ground state's bands lie at or near their edges, and where its own levels pointed to a narrower gap. So a place that symmetry doesn't fix is usually taken from those bands, and is only rough.", "Coordinates of k are in the reciprocal axes of the conventional cell.", "The remaining notes are on the crystal's structure and ground state.", "r²SCAN+U can choose the wrong magnetic order, or give one to a crystal that really has none.", "With a U, an order of the d orbitals can distort a crystal far more than it really does."], "values": {"band_gap_eV": 2.1, "gap_type": "indirect", "valence_top_at": "near k = (0.38, 0, −0.22)", "conduction_bottom_at": "zone-boundary point k = (1, 0, 0)", "least_direct_gap_eV": 2.38, "least_direct_gap_at": "zone-boundary point k = (0, 0, 0.5)", "sizes_of_the_largest_moments_within_atomic_spheres_μB": {"Mn": 3.35}}, "measured": ["Measured on LiMn2O4 (Fd-3m): band gap 1.2 eV."], "structure": {"cell": {"a": 10.359, "b": 5.682, "c": 5.727, "beta": 123.2}, "sites": [["Li", "4i", 0.3878, 0, 0.6369], ["Mn", "2a", 0, 0, 0], ["Mn", "2c", 0, 0, 0.5], ["Mn", "4e", 0.25, 0.25, 0], ["O", "4i", 0.2518, 0, 0.2223], ["O", "4i", 0.2529, 0, 0.7818], ["O", "8j", 0.0271, 0.2264, 0.7763]], "relaxed_in": "r²SCAN+U (U = 1.7 eV on Mn)", "starting_structure": "a measured one from the Crystallography Open Database"}, "ground_state": {"method": "r²SCAN+U", "program": "dft", "energy_above_hull_meV_per_atom": 3, "band_gap_eV": 0.79, "magnetic_order": "ferrimagnetic"}, "notes_on_the_results": {"notes": ["Both edges belong to the majority spin.", "The remaining notes are on the crystal's structure and ground state.", "The crystal's structure is within 0.1 Å of space group Imma.", "The crystal's relaxation began in space group Fd-3m with 14 atoms in the primitive cell, and didn't keep that symmetry."]}, "run_times": {"this_property": ["HSE06 single point with band energies (14 atoms, 48 k-points, bands at 5 k-points, spin-polarised): 26 s on 16 vCPUs (AMD EPYC)."]}}